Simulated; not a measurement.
{"material": "amorphous Sn₄₅Zn₂₁Ga₂₀Zr₁₄ oxide", "family": "amorphous oxide semiconductors", "design": {"base": "Sn", "second": "Zr", "second_percent": 14, "third": "Ga", "third_percent": 20, "fourth": "Zn", "fourth_percent": 21}, "nominal_atomic_percent": {"Ga": 7.43, "O": 62.83, "Sn": 16.73, "Zn": 7.81, "Zr": 5.2}, "method": "One cell of this glass, which learned potentials quenched from the melt and DFT then relaxed. One cell's values scatter about the glass's. Springs kept the hot anions from pairing. So fast a quench leaves more disorder than a real glass has, and the composition may really crystallise or unmix. VASP then calculated the cells in r²SCAN+rVV10 at one k-point, without spin. A cell counts as relaxed if no force is over 0.15 eV/Å. A learned potential proposes how the ions follow a strain or a field, and directions in which it slides are pinned. That can leave one cell's modulus a fifth too high. The moduli are Voigt's averages, an upper bound. Neighbours are counted within 1.32 times the cation's usual distance to its three nearest anions, and their means are over the cations. The mean bond length averages each kind of bond's median. The formation energy is from the elements' crystals and molecules, whose runs had their own cutoff and k-meshes, with no correction. The electrons' responses are plain r²SCAN's. The spectrum is of independent electrons on a finer mesh, with the empty bands raised by HSE06's shift. Tauc's line is fitted where α is 30,000 to 200,000 per cm, and no gap is given where it ends well below the cells' lowest transitions. The index is at 633 nm, from ε∞ in a finite field, with that spectrum's dispersion.", "check_against_measurements": {"summary": "Against measurements on dense films and bulk glasses of oxides and oxynitrides, this method's mean error, and its root-mean-square error in a change, were: density 1% low and 5% (45 cases); Young's modulus 18% low and 21% (29 cases); index 1% high and 3% (34 cases); dielectric constant κ 3% low and 37% (76 cases); Tauc gap 13% low and 23% (31 cases, and 1 with no value). Over amorphous materials of all sorts, they were 1% high and 2% for 50 bond lengths, and 1% high and 13% for 53 coordination numbers. No formation energy or thermal conductivity was compared.", "properties": {"density": {"bar": "met", "least_change_taken_as_resolved": "12%"}, "Young's modulus": {"bar": "missed, with an error in a change of 21% (23% among films), against a bar of 11% and 64% for predicting no change", "least_change_taken_as_resolved": "26%"}, "refractive index": {"bar": "missed, with an error in a change of 4.1% among films, against a bar of 3.5% and 19% for predicting no change", "least_change_taken_as_resolved": "7%"}, "dielectric constant κ": {"bar": "missed, with an error in a change of 37% (45% among films), against a bar of 15% and 90% for predicting no change", "least_change_taken_as_resolved": "57%"}, "mean bond length": {"bar": "missed, with an error in a change of 2.7% among films, against a bar of 2% and 22% for predicting no change", "least_change_taken_as_resolved": "4%"}, "mean coordination number": {"bar": "missed, with an error in a change of 13% (15% among films), against a bar of 10% and 69% for predicting no change", "least_change_taken_as_resolved": "17%"}}}, "atoms_in_the_cell": {"Ga": 8, "O": 64, "Sn": 17, "Zn": 8, "Zr": 5}, "density_g_per_cm3": 6.188, "youngs_modulus_gpa": 142.928, "mean_coordination": 5.579, "mean_bond_length_angstrom": 2.041, "formation_energy_ev_per_atom": -2.072, "bulk_modulus_gpa": 119.198, "shear_modulus_gpa": 54.966, "failures": [], "structure_from_the_learned_potential": {"cubic_cell_side_angstrom": 10.725, "positions_angstrom": {"Ga": [[10.206, 9.526, 7.844], [0.118, 0.863, 10.036], [5.306, 6.573, 6.518], [2.16, 2.962, 10.093], [4.325, 7.174, 1.668], [1.911, 7.863, 3.033], [4.859, 6.835, 9.28], [2.19, 4.762, 2.432]], "O": [[3.715, 8.242, 3.308], [10.239, 7.64, 1.437], [4.308, 5.742, 7.872], [6.979, 4.493, 9.854], [8.65, 4.401, 1.436], [1.355, 9.509, 7.898], [3.977, 3.058, 9.625], [1.69, 1.337, 9.162], [1.952, 4.236, 8.724], [0.196, 0.83, 1.247], [9.612, 0.388, 8.689], [3.906, 5.402, 2.419], [5.342, 0.922, 0.41], [5.245, 8.774, 0.833], [5.681, 2.482, 7.788], [9.277, 5.739, 4.035], [6.384, 10.058, 9.068], [7.764, 7.062, 0.412], [3.681, 8.302, 9.376], [9.119, 3.353, 7.917], [9.793, 9.619, 6.051], [4.045, 10.657, 8.18], [9.658, 10.346, 3.575], [5.445, 0.21, 5.679], [3.999, 0.449, 2.861], [10.49, 3.156, 3.533], [2.7, 3.794, 3.967], [7.762, 1.955, 10.34], [0.829, 4.742, 1.26], [8.073, 8.209, 3.533], [5.294, 2.49, 4.029], [6.269, 10.009, 3.286], [6.148, 6.859, 2.343], [7.883, 3.435, 5.355], [6.035, 7.603, 8.061], [9.027, 8.381, 8.695], [9.733, 5.398, 9.498], [0.472, 1.21, 6.221], [4.377, 8.408, 6.149], [2.287, 2.529, 1.196], [2.815, 2.376, 6.551], [0.157, 9.536, 10.454], [1.268, 6.138, 3.434], [0.786, 7.123, 9.436], [2.773, 10.266, 0.282], [2.474, 7.434, 1.205], [1.288, 9.589, 2.602], [9.791, 6.301, 6.888], [7.179, 8.913, 6.119], [7.925, 0.951, 6.082], [0.984, 8.206, 4.76], [7.24, 6.118, 6.217], [1.458, 1.142, 3.801], [5.844, 3.339, 1.417], [8.293, 9.89, 0.901], [1.72, 6.503, 6.697], [0.465, 4.311, 6.015], [10.596, 2.745, 10.335], [4.97, 6.089, 0.171], [5.211, 6.364, 4.698], [7.718, 1.586, 3.145], [6.796, 4.721, 3.321], [5.033, 4.072, 5.964], [2.569, 10.196, 5.574]], "Sn": [[9.574, 7.261, 10.265], [1.299, 2.781, 5.017], [7.258, 6.498, 4.193], [5.63, 9.586, 7.278], [7.023, 8.585, 1.746], [10.14, 9.704, 1.713], [0.585, 10.251, 4.788], [0.595, 5.514, 8.106], [4.74, 4.451, 4.005], [4.624, 10.122, 10.152], [1.914, 8.508, 10.316], [6.679, 5.196, 1.003], [0.268, 6.234, 5.205], [4.37, 9.809, 4.341], [2.239, 0.657, 1.955], [8.799, 3.598, 9.899], [2.292, 0.59, 7.381]], "Zn": [[8.03, 7.539, 7.303], [5.867, 2.641, 10.053], [0.191, 2.897, 1.59], [9.418, 1.663, 7.101], [8.542, 4.68, 6.691], [10.147, 5.771, 2.172], [2.393, 8.287, 6.545], [7.921, 0.151, 9.848]], "Zr": [[3.958, 3.701, 7.726], [7.918, 10.185, 4.721], [8.492, 3.401, 3.445], [5.848, 1.529, 2.289], [6.25, 2.255, 5.92]]}}, "structure_relaxed_by_dft": {"cubic_cell_side_angstrom": 10.711, "positions_angstrom": {"Ga": [[10.188, 9.512, 7.83], [0.118, 0.866, 10.014], [5.311, 6.52, 6.52], [2.131, 2.975, 10.089], [4.314, 7.17, 1.67], [1.892, 7.836, 3.004], [4.873, 6.828, 9.28], [2.194, 4.72, 2.401]], "O": [[3.7, 8.224, 3.295], [10.229, 7.628, 1.444], [4.285, 5.736, 7.885], [6.974, 4.505, 9.838], [8.647, 4.393, 1.439], [1.363, 9.489, 7.905], [3.965, 3.069, 9.634], [1.7, 1.331, 9.148], [1.938, 4.234, 8.695], [0.189, 0.834, 1.242], [9.599, 0.393, 8.671], [3.905, 5.388, 2.416], [5.353, 0.915, 0.415], [5.24, 8.764, 0.82], [5.671, 2.491, 7.8], [9.256, 5.727, 4.03], [6.382, 10.05, 9.049], [7.76, 7.061, 0.418], [3.691, 8.299, 9.348], [9.136, 3.363, 7.915], [9.775, 9.608, 6.032], [4.047, 10.647, 8.158], [9.647, 10.343, 3.568], [5.441, 0.211, 5.667], [3.983, 0.447, 2.87], [10.46, 3.143, 3.521], [2.694, 3.787, 3.971], [7.774, 1.959, 10.34], [0.83, 4.736, 1.223], [8.072, 8.212, 3.526], [5.277, 2.496, 4.046], [6.242, 9.984, 3.278], [6.147, 6.852, 2.347], [7.884, 3.402, 5.363], [6.044, 7.588, 8.045], [9.002, 8.376, 8.687], [9.72, 5.404, 9.491], [0.472, 1.206, 6.217], [4.373, 8.405, 6.131], [2.291, 2.543, 1.221], [2.819, 2.373, 6.528], [0.149, 9.52, 10.441], [1.259, 6.103, 3.411], [0.787, 7.124, 9.403], [2.771, 10.262, 0.28], [2.462, 7.427, 1.176], [1.286, 9.582, 2.595], [9.782, 6.321, 6.871], [7.172, 8.896, 6.092], [7.9, 0.936, 6.108], [0.971, 8.185, 4.739], [7.235, 6.09, 6.205], [1.45, 1.14, 3.798], [5.865, 3.319, 1.433], [8.28, 9.888, 0.898], [1.73, 6.475, 6.674], [0.438, 4.304, 5.99], [10.606, 2.754, 10.313], [4.964, 6.071, 0.184], [5.197, 6.368, 4.691], [7.691, 1.55, 3.186], [6.785, 4.716, 3.337], [5.032, 4.096, 5.981], [2.561, 10.179, 5.562]], "Sn": [[9.564, 7.265, 10.252], [1.294, 2.773, 5.013], [7.255, 6.499, 4.19], [5.635, 9.565, 7.261], [7.012, 8.579, 1.741], [10.123, 9.693, 1.71], [0.585, 10.229, 4.776], [0.584, 5.516, 8.091], [4.727, 4.453, 4.015], [4.621, 10.119, 10.129], [1.918, 8.512, 10.27], [6.67, 5.188, 1.008], [0.271, 6.227, 5.184], [4.348, 9.782, 4.345], [2.228, 0.661, 1.953], [8.795, 3.607, 9.892], [2.297, 0.59, 7.365]], "Zn": [[8.035, 7.526, 7.275], [5.867, 2.638, 10.035], [0.169, 2.896, 1.587], [9.401, 1.672, 7.088], [8.557, 4.671, 6.671], [10.136, 5.756, 2.165], [2.408, 8.259, 6.563], [7.916, 0.153, 9.824]], "Zr": [[3.931, 3.705, 7.732], [7.904, 10.193, 4.702], [8.463, 3.386, 3.447], [5.82, 1.506, 2.306], [6.232, 2.241, 5.929]]}}, "run_times": ["melt and quench on the learned potential PET-MAD-S 1.6 (with VASP's single points, to correct its pressure), 6 runs (100 to 102 atoms): 2,540 to 4,391 s each on 16 vCPUs (AMD EPYC, Intel Xeon).", "r²SCAN+rVV10 relaxation in VASP, 6 runs (100 to 102 atoms): 714 to 4,643 s each on 16 vCPUs (AMD EPYC, Intel Xeon).", "r²SCAN response to a field in VASP, 4 runs (100 to 102 atoms): 2,000 to 4,301 s each on 16 vCPUs (AMD EPYC).", "r²SCAN+rVV10 force constants in VASP, 4 runs (100 to 102 atoms): 1,319 to 7,424 s each on 16 vCPUs (AMD EPYC, Intel Xeon).", "r²SCAN+rVV10 elastic constants in VASP, 6 runs (100 to 102 atoms): 2,092 to 14,089 s each on 16 vCPUs (AMD EPYC).", "HSE06 levels in VASP, 4 runs (100 to 102 atoms): 331 to 502 s each on 16 vCPUs (AMD EPYC).", "r²SCAN optical spectrum in VASP, 4 runs (100 to 102 atoms): 1,256 to 3,335 s each on 16 vCPUs (AMD EPYC, Intel Xeon)."]}